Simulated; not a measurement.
{"formula": "Ta2PdAl3", "space_group": "P6_3/mmc", "property": "Bader charges", "method": {"name": "r²SCAN, with Bader's analysis of the density", "program": "our DFT code", "known_error": "In our tests on over 100 crystals, our DFT code's and VASP's mean charges of an element differed by 0.01 e in the median, and by about 0.3 e at most, in perchlorates, where our DFT code's match a calculation with all the electrons."}, "notes": ["A Bader charge is not an oxidation state: in a salt it's usually smaller, and in an alloy it also counts how the atoms share the space.", "Our own script averages the atoms' charges, and gives any maximum of the density on a bond between two like atoms of a non-metal or metalloid to those atoms.", "Electrons between the atoms, as in an electride, count as an atom's unless the density has a maximum there.", "The values leave out spin–orbit coupling."], "caution": "Some of these results are doubtful; see the notes after them.", "values": {"mean_charges_e": {"Ta": 0.37, "Pd": -3.01, "Al": null}, "mean_basin_volumes_Å3": {"Ta": 18.1, "Pd": 25.0, "Al": 9.5}, "electrons_outside_the_atoms_per_formula_unit": null}, "structure": {"cell": {"a": 5.175, "c": 7.96}, "sites": [["Ta", "4f", "1/3", "2/3", 0.0707], ["Pd", "2a", 0, 0, 0], ["Al", "6h", 0.8291, 0.6582, 0.25]], "relaxed_in": "r²SCAN", "starting_structure": "a calculated one from the Open Quantum Materials Database"}, "ground_state": {"method": "r²SCAN", "program": "our DFT code", "energy_above_hull_meV_per_atom": 0, "magnetic_order": "none"}, "notes_on_the_results": {"notes": ["The density has maxima away from the nuclei, whose 0.65 electrons per formula unit belong to no atom.", "Some are so faint that a small change of the density could remove them. Al has +0.97 e with them and about +0.76 without, so its charge is not settled.", "The basins leave out 3% of the cell, where the density is under 0.001 electrons per bohr³ or belongs to no atom."]}, "run_times": {"this_property": ["Our DFT code, r²SCAN single point with Bader charges (12 atoms, 700 k-points): 81 s on 4 vCPUs (AMD EPYC)."]}}